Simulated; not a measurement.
{"formula": "Ta2TeO8", "space_group": "C2/m", "property": "orbital make-up of the electronic states", "method": {"name": "r²SCAN, with Löwdin's projections of the states", "program": "our DFT code", "known_error": "In our tests on 61 crystals, our DFT code and VASP agreed within 0.05 eV on a centre and 1 point on a share nine times in ten, but another choice of orbitals often changes a share by 10 to 60% of itself, and typically moves a centre by 0.1 eV, or by 0.3 for an early metal's d and 0.7 for a metal's p."}, "notes": ["Our DFT code projects the states on free atoms' orbitals, made orthogonal by Löwdin's method, and our own script averages over energy, so counts and shares are approximate.", "A shell's centre is the mean energy of the middle 80% of its filled states, over all its element's atoms, and its marks are the means around their 10% and 90% points. Its count includes its share of the bonds, so a formally empty shell has one too.", "What a shell has below the lowest energy that is counted, as in the 2s bands of N, O and F, is left out, so its count can be short.", "Energies are from the valence-band top, and states are counted down to −12 eV, or −17 for Te 5s. A shell may have gaps between its marks, so its centre is a mean and needn't be a level. Weight in a distant band can pull a mark far out, and the centre too.", "The shares of the highest filled and the lowest empty state are means over any states that are degenerate with them. Those within 0.3 eV can differ, since a flatter band nearby can outweigh that state.", "The rest of the states lies in shells that aren't named, such as most elements' outer s, or in no orbital, as between the atoms. Most metals' empty p shells aren't projected on, so their neighbours' counts and shares take in part of that weight.", "These states are calculated without spin–orbit coupling, which would split Ta 5d and Te 5p.", "The remaining notes are on the crystal's structure and ground state.", "In a wide-gap oxide of Ti, V, Nb, Ta, Mo or W, the gap in r²SCAN is typically 0 to 15% below the measured edge of absorption, by our tests."], "values": {"filled_shells": {"Ta 5d": {"electrons_per_atom": 2.4, "centre_eV": -3.32, "lower_mark_eV": -5.7, "upper_mark_eV": -1.5}, "Te 5s": {"electrons_per_atom": 0.6, "centre_eV": -9.6, "lower_mark_eV": -9.8, "upper_mark_eV": -9.0}, "Te 5p": {"electrons_per_atom": 1.1, "centre_eV": -5.88, "lower_mark_eV": -6.2, "upper_mark_eV": -3.9}, "O 2p": {"electrons_per_atom": 4.9, "centre_eV": -2.11, "lower_mark_eV": -5.2, "upper_mark_eV": -0.4}}, "shares_within_0.3_eV_of_the_valence_band_top_percent": {"O 2p": 97, "Ta 5d": 1, "the rest": 1}, "shares_within_0.3_eV_of_the_conduction_band_bottom_percent": {"Ta 5d": 40, "Te 5s": 22, "O 2p": 22, "the rest": 15}, "shares_of_the_highest_filled_state_percent": {"O 2p": 99, "the rest": 1}, "shares_of_the_lowest_empty_state_percent": {"Ta 5d": 41, "Te 5s": 22, "O 2p": 21, "the rest": 16}}, "structure": {"cell": {"a": 9.013, "b": 5.948, "c": 6.059, "beta": 98.52}, "sites": [["Ta", "4i", 0.3807, 0, 0.2969], ["Te", "2a", 0, 0, 0], ["O", "4i", 0.1634, 0, 0.2338], ["O", "4i", 0.3911, 0, 0.6044], ["O", "8j", 0.0985, 0.2249, 0.8501]], "relaxed_in": "r²SCAN", "starting_structure": "a calculated one from the Alexandria database"}, "ground_state": {"method": "r²SCAN", "program": "our DFT code", "energy_above_hull_meV_per_atom": 89, "magnetic_order": "none"}, "run_times": {"this_property": ["Our DFT code, r²SCAN single point with density of states (11 atoms, 5×5×5 k-mesh, 1,210-point k-mesh for the density of states): 11 s on 16 vCPUs (AMD EPYC)."]}}